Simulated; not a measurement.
{"property": "migration barrier, by several methods", "host": "WS2", "host_structure": "bulk 2H", "defect": "interstitial H", "charge": -1, "unpaired_electrons": 0, "definition": "The highest point of the lowest path that was found on which the guest can travel without end in at least one direction, counted from the defect's lowest form (a form is a relaxed local minimum), at a fixed charge and spin. As for diffusion in equilibrium, the path needn't pass through that form, though a guest that starts there has to get out of it first. The guest may take a host atom's site while that atom stays beside it (within 3.3 Å for the lowest form, unless the path has a lower one, and about 4.7 Å on the way, or 0.3 Å more in the larger cell). It leaves out the energy to form the defect, and any trapping at others. That path is r²SCAN's, for travel within the (0 0 1) plane. A rough first look in r²SCAN tried the charges +1 and −1. This one was taken as the lowest of those over part of the gap. It needn't be the stable one at a given Fermi level.", "in_every_method": "The structures are r²SCAN's, in fixed supercells on the host's measured lattice (Schutte et al., 1987, doi:10.1016/0022-4596(87)90057-0), and the other methods' values are at those. A method shares the doubts of those that it builds on. There is no zero-point, thermal or spin–orbit term, and the two functionals have no added dispersion term. The values are for supercells with no spin polarisation, and a state with opposite moments on two parts of the defect can be lower. A charged cell has a uniform background, and no correction, which would nearly cancel in a barrier.", "check_against_measurements": "Only the two functionals were set against measurements of anything like this defect. The search can miss a lower form or path, which no later method would mend, and a measured barrier can include trapping or be along a harder direction.", "methods": [{"method": "r²SCAN", "program": "dft", "how": "Plane-wave PAW DFT, on the host's measured lattice (Schutte et al., 1987, doi:10.1016/0022-4596(87)90057-0), with the supercell fixed and all atoms free, but for one far atom in each layer, whose two coordinates along the layer were fixed to keep the layers in register. Forms were relaxed from many starts and joined by climbing-image elastic bands, in r²SCAN at 420 eV, in 72 sites with one mean-value k-point. The search then went on from its low forms and hops in 192 sites with one mean-value k-point. In all it took 81 relaxations and 50 bands in r²SCAN. r²SCAN's barrier is from single points on the deciding structures, at 520 eV with 2×2×2 k-points. Those runs were made earlier, and aren't among the times below.", "known_error": "It missed 10 loosely measured barriers of interstitials, most in nitrides, by 0.43 eV on average (at worst 1.15 too low).", "doubts": ["Some of these results are doubtful; see the notes after them."], "barrier_eV": 0.36, "notes_on_the_results": {"doubts": ["r²SCAN's barrier changed by -0.10 eV from the smaller supercell to the larger, so it may not be converged in the cell's size. The larger has twice as many layers but is only 15% wider, so the guest is hardly more dilute along them."]}}, {"method": "HSE06", "program": "dft", "how": "r²SCAN's value, plus the change from r²SCAN to HSE06 in self-consistent single points, in 72 sites at 520 eV with one mean-value k-point.", "known_error": "With its own structures it did about as well as r²SCAN on those.", "barrier_eV": 0.5}, {"method": "RPA+ on r²SCAN's orbitals", "program": "dft", "how": "r²SCAN's value, plus the change from r²SCAN to exact exchange with random-phase correlation and a local short-range correction, evaluated once on r²SCAN's orbitals. That is for the whole cell of 72 sites at 500 eV, without the cores' correlation, at the one k-point (½, ½, 0).", "known_error": "It wasn't checked on this sort of defect, and was no nearer than r²SCAN to other guests' measured barriers. Another k-point moved its change by up to 0.24 eV in a test with a small gap, and by 0.03 or less in four others.", "barrier_eV": 0.47, "each_run_with_its_scf": ["27.2 minutes on 32 vCPUs, with 22 GiB", "26.8 minutes on 32 vCPUs, with 22 GiB"]}, {"method": "RPA+ on HSE06's orbitals", "program": "dft", "how": "HSE06's value, plus the change from HSE06 to exact exchange with random-phase correlation and a local short-range correction, evaluated once on HSE06's orbitals. That is for the whole cell of 72 sites at 500 eV, without the cores' correlation, at the one k-point (½, ½, 0).", "known_error": "It wasn't checked on this sort of defect, and was no nearer than r²SCAN to other guests' measured barriers. Other k-points moved its change by up to 0.05 eV in five hops in Si and Ge.", "doubts": ["Some of these results are doubtful; see the notes after them."], "barrier_eV": 0.46, "each_run_with_its_scf": ["31.3 minutes on 32 vCPUs, with 31 GiB", "36.8 minutes on 32 vCPUs, with 31 GiB"], "notes_on_the_results": {"doubts": ["The program warned of gap_may_close, as given below."]}}, {"method": "CCSD(T) embedded in RPA+", "program": "dft", "how": "The value in RPA+ on HSE06's orbitals, plus the change when coupled cluster with singles, doubles and perturbative triples replaces it for 56 electrons on and around 1 H and 7 S, in the same cell and at the same k-point. It keeps about 8 to 11 virtual natural orbitals for each occupied one, with an MP2 correction for more. The rest of the crystal stays in RPA+.", "known_error": "It wasn't checked on this sort of defect, and was no nearer than r²SCAN to other guests' measured barriers. A larger region or more virtual orbitals moved it by up to 0.03 eV in five simple closed-shell hops.", "doubts": ["Some of these results are doubtful; see the notes after them."], "barrier_eV": 0.45, "each_run_with_its_scf_and_rpa": ["73.1 minutes on 32 vCPUs, with 40 GiB", "81.2 minutes on 32 vCPUs, with 40 GiB"], "notes_on_the_results": {"doubts": ["The program warned of gap_may_close, as given below."]}}], "warnings_in_those_runs": {"gap_may_close": "In an SCF for embedding: The band gap may be spurious or overestimated because this calculation uses exact exchange with too few k-points.", "correlation_precision": "With these settings, the correlated method runs partly below double precision."}, "structures": {"about": "r²SCAN's places in the smaller cell, in Å, of the atoms near the change, at the minimum and then at the saddle, where like atoms are paired by nearness. The saddle needn't lie beside the minimum, so the arrows needn't show a single hop, and an atom's periodic image may be nearer to the guest than the place that is shown. A star marks CCSD(T)'s region.", "unit_cell_ang": [[3.153, 0.0, 0.0], [-1.577, 2.731, 0.0], [0.0, 0.0, 12.323]], "supercell_ang": [[0.0, 10.922, 0.0], [-9.459, 5.461, 0.0], [0.0, 0.0, 12.323]], "atoms": ["H* 0.00 0.00 0.00 → 0.41 1.06 0.33", "S* 1.01 0.57 -0.91 → 1.11 0.67 -1.02", "S* -0.43 1.57 1.96 → -0.42 1.56 1.94", "S* -2.02 0.64 -1.07 → -1.99 0.64 -1.09", "S* -0.44 -2.10 -1.08 → -0.41 -2.09 -1.09", "S* 1.15 -1.17 1.96 → 1.14 -1.16 1.96", "S* -0.42 3.39 -1.09 → -0.41 3.37 -1.09", "S* 2.73 1.56 1.96 → 2.72 1.57 1.96", "S -1.99 -1.16 1.94 → -2.01 -1.16 1.96", "W -0.42 1.54 -2.61 → -0.40 1.54 -2.66", "W 1.14 -1.15 -2.61 → 1.16 -1.13 -2.66"]}, "run_times": ["r²SCAN single point, in the DFT code, 2 runs (73 atoms): 10 s each on 16 vCPUs (AMD EPYC).", "HSE06 single point, in the DFT code, 2 runs (73 atoms): 60 to 72 s each on 16 vCPUs (AMD EPYC).", "RPA+ single point on r²SCAN's orbitals, in the DFT code, 2 runs (73 atoms): 1,610 to 1,632 s each on 32 vCPUs (AMD EPYC).", "RPA+ single point on HSE06's orbitals, in the DFT code, 2 runs (73 atoms): 1,878 to 2,211 s each on 32 vCPUs (AMD EPYC).", "CCSD(T) within RPA+ single point on HSE06's orbitals, in the DFT code, 2 runs (73 atoms): 4,387 to 4,871 s each on 32 vCPUs (AMD EPYC)."]}